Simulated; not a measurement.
{"formula": "LiAg3HfS4", "space_group": "P-43m", "property": "band gap", "method": {"name": "HSE06, without phonons or spin–orbit coupling, but for the values that name the coupling", "program": "dft", "known_error": "In our tests on nine compounds of Cu with an early transition metal, HSE06 was usually too wide, by 0.3 eV on average, and in two such oxides of Ag it was within 0.25."}, "notes": ["The change that spin–orbit coupling makes to the gap is from HSE06 made self-consistent with it."], "structure": {"cell": {"a": 6.007}, "sites": [["Li", "1a", 0, 0, 0], ["Ag", "3c", 0, 0.5, 0.5], ["Hf", "1b", 0.5, 0.5, 0.5], ["S", "4e", 0.2659, 0.2659, 0.2659]], "relaxed_in": "r²SCAN", "starting_structure": "a calculated one from the Open Quantum Materials Database"}, "values": {"band_gap_eV": 2.47, "gap_type": "indirect", "valence_top_at": "R", "conduction_bottom_at": "Γ", "least_direct_gap_eV": 2.89, "least_direct_gap_at": "Γ", "band_gap_with_spin_orbit_eV": 2.43, "least_direct_gap_with_spin_orbit_eV": 2.81}, "ground_state": {"method": "r²SCAN", "program": "dft", "energy_above_hull_meV_per_atom": 98, "band_gap_eV": 1.83, "band_gap_with_spin_orbit_eV": 1.78, "magnetic_order": "none"}, "run_times": {"this_property": ["HSE06 single point with band energies, 2 runs (9 atoms): 10 s (3×3×3 k-mesh, bands at 1 k-point) and 17 s (54 k-points, bands at 2 k-points) on 16 vCPUs (Intel Xeon).", "HSE06+SOC single point with band energies (9 atoms, 3×3×3 k-mesh, bands at 1 k-point): 58 s on 16 vCPUs (Intel Xeon).", "Together these used 23 vCPU-minutes."]}}